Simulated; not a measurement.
{"formula": "ZnGa2Te2Se2", "space_group": "P1", "property": "band gap", "method": {"name": "HSE06, without phonons or spin–orbit coupling, but for the values that name the coupling", "program": "dft", "known_error": "In our tests on 150 semiconductors to which it gave 1 to 4 eV, HSE06 missed the measured gap by 0.3 eV on average, and was up to about 1 eV too narrow in ionic ones."}, "notes": ["The change that spin–orbit coupling makes to the gap is from HSE06 made self-consistent with it.", "In our tests on 16 gaps under 4 eV, HSE06 with the coupling was 0.2 eV narrower than measured on average, and it can be 1 eV narrower in an ionic crystal."], "values": {"band_gap_eV": 2.1, "gap_type": "direct", "valence_top_at": "Γ", "conduction_bottom_at": "Γ", "least_direct_gap_eV": 2.1, "band_gap_with_spin_orbit_eV": 1.93, "least_direct_gap_with_spin_orbit_eV": 1.93}, "structure": {"cell": {"a": 5.717, "b": 5.787, "c": 6.928, "alpha": 113.6, "beta": 113.98, "gamma": 90.07}, "sites": [["Zn", "1a", 0, 0, 0], ["Ga", "1a", 0.2722, 0.7675, 0.4973], ["Ga", "1a", 0.4993, 0.535, 0.9952], ["Te", "1a", 0.0995, 0.1506, 0.7246], ["Te", "1a", 0.868, 0.3905, 0.2714], ["Se", "1a", 0.3942, 0.9025, 0.2544], ["Se", "1a", 0.6319, 0.6291, 0.7386]], "relaxed_in": "r²SCAN+rVV10", "starting_structure": "a calculated one from the Open Quantum Materials Database"}, "ground_state": {"method": "r²SCAN+rVV10", "program": "dft", "energy_above_hull_meV_per_atom": 15, "band_gap_eV": 1.68, "band_gap_with_spin_orbit_eV": 1.53, "magnetic_order": "none"}, "run_times": {"this_property": ["HSE06 single point with band energies (7 atoms, 4×4×4 k-mesh, bands at 3 k-points): 43 s on 16 vCPUs (AMD EPYC).", "HSE06 single point (7 atoms, 3×3×3 k-mesh): 13 s on 16 vCPUs (AMD EPYC).", "HSE06+SOC single point (7 atoms, 3×3×3 k-mesh): 69 s on 16 vCPUs (AMD EPYC).", "Together these used 33 vCPU-minutes."]}}